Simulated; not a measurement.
{"formula": "Tl3NpSn2Te6", "space_group": "C2/m", "property": "magnetic ground state among collinear orders", "method": {"name": "r²SCAN+rVV10", "program": "dft", "known_error": "On compounds of Ce, Yb and the actinides in our tests, it told rightly whether a magnet has a net moment or is an antiferromagnet in 29 of 41, and gave moments to 30 of 43 that have no magnetic order."}, "notes": ["The moments are spins alone, and a site's is that within a sphere whose radius is about 0.4 of its atom's shortest bond.", "A label such as Te1 counts that element's sites, in the structure's order.", "The values with spin–orbit coupling rest on a further run, with no atom moved and the spins started along c. All the others leave it out. A small change in an actinide's spin doesn't show that the coupling matters little.", "A partly filled 5f shell has several states in r²SCAN, and a calculation can end in one that is up to 0.1 eV per atom above the lowest, with another gap and another ranking of the magnetic orders. In our tests, r²SCAN's volumes for metals with moments on uranium, plutonium or americium ran from 6% too small to 15% too large.", "The moments on neptunium are the spins alone, without the orbital moment, which opposes the spin and is usually as large or larger. The real moments on neptunium, and their order, may be quite different, and in many such metals they vanish.", "r²SCAN+rVV10 can give a metal moments that are too large, or that the real one lacks, and can choose the wrong order."], "caution": "Some of these results are doubtful; see the notes after them.", "structure": {"cell": {"a": 7.766, "b": 13.428, "c": 8.241, "beta": 107.93}, "sites": [["Tl", "2a", 0, 0, 0], ["Tl", "4g", 0, 0.3306, 0], ["Np", "2d", 0, 0.5, 0.5], ["Sn", "4h", 0, 0.1661, 0.5], ["Te", "4i", 0.2469, 0, 0.7199], ["Te", "8j", 0.235, 0.3368, 0.7167]], "relaxed_in": "r²SCAN+rVV10", "starting_structure": "a calculated one from the Alexandria database"}, "values": {"magnetic_order": "antiferromagnetic", "kind_of_order_is_decided_in_this_method": false, "net_moment_μB_per_formula_unit": 0.0, "site_moments_μB": {"Np": [3.35, -3.35], "Te1": [0.05, -0.05], "Te2": [0.06, -0.06]}, "with_spin_orbit": {"sizes_of_spin_moments_μB": {"Np": 3.16}}, "without_it_on_the_same_k_points": {"sizes_of_spin_moments_μB": {"Np": 3.35}}, "list_of_orders": [{"order": "parallel spins", "energy_meV_per_magnetic_atom": 0}, {"order": "spins opposed in 1/4 of the Np–Np pairs at 7.77 Å and none at 8.20 Å", "energy_meV_per_magnetic_atom": 6.0}, {"order": "the ground state's order (spins opposed in all of the Np–Np pairs at 7.77 Å and all at 8.20 Å)", "energy_meV_per_magnetic_atom": 6.6}, {"order": "spins opposed in all of the Np–Np pairs at 7.77 Å and none at 8.20 Å", "energy_meV_per_magnetic_atom": 10.1}]}, "ground_state": {"method": "r²SCAN+rVV10", "program": "dft", "energy_above_hull_meV_per_atom": 34}, "notes_on_the_results": {"notes": ["By their coarse meshes of k-points, the list's energies can be several meV off.", "The magnetic order is undecided, since the orders that were compared may have ended in different structures or states. The values are for the one that ends lowest. Spins are opposed in 2/3 of the Np–Np pairs at 7.76 Å and in all at 8.24 Å. With its spins parallel, the net moment is 3.40 μB per formula unit, which counts the spin outside the spheres too.", "No state is clearly lower than this one, of those found from seven collinear starts. The list's distances and energies, per Np, are from rougher runs with fewer k-points, on the structure relaxed from parallel spins. With the two compared states relaxed and with the full k-points, this state lies 145 meV per Np below parallel spins. The list leaves out further states, from +10.8 up.", "The spins lie far apart for so large a coupling. So the final difference probably comes from a distortion or a state that only one of the orders reached.", "The ground state's Fermi level lies about 0.3 eV below a gap of about 0.3 eV, with 2 holes between them for every 24 atoms. DFT can miss strong correlation in the 5f bands of neptunium, so the real states at the Fermi level may be quite different."]}}